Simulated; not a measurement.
{"formula": "Tl2IrF6", "space_group": "P-3m1", "property": "magnetic ground state among collinear orders", "method": {"name": "r²SCAN", "program": "The DFT code, and the DFT code for spin–orbit coupling, in r²SCAN's locally collinear form", "known_error": "On insulators without a U in our tests, it told rightly whether a magnet has a net moment or is an antiferromagnet in 124 of 135, missed measured ordered moments by 0.4 μB on average, and gave an order to 9 of 22 that really have none. Its competing phases and elements may have used any of our builds. Put on one zero, their energies agreed within 0.13 meV per atom in nine of ten, but about one magnetic run in fifty ended in another state."}, "notes": ["The moments are spins alone, and a site's is that within a sphere whose radius is about 0.4 of its atom's shortest bond. That holds only a third to three quarters of a 4d or 5d ion's spin.", "The values with spin–orbit coupling rest on a further run, with no atom moved and the spins started along c. All the others leave it out.", "The ground state's two gaps alone don't show whether spin–orbit coupling has inverted the bands.", "The magnetic orders were compared without spin–orbit coupling, which is strong on Ir, and can change which is lowest."], "caution": "Some of these results are doubtful; see the notes after them.", "values": {"magnetic_order": "antiferromagnetic", "kind_of_order_is_decided_in_this_method": true, "net_moment_μB_per_formula_unit": 0.0, "site_moments_μB": {"Ir": [0.52, -0.52], "F": [0.04, -0.04]}, "with_spin_orbit": {"sizes_of_spin_moments_μB": {"Ir": 0.06}}, "without_it_on_the_same_k_points": {"sizes_of_spin_moments_μB": {"Ir": 0.52}}, "list_of_orders": [{"order": "the ground state's order (spins opposed in all of the Ir–Ir pairs at 4.77 Å and 2/3 at 5.97 Å)", "energy_meV_per_magnetic_atom": -1.7}, {"order": "spins opposed in all of the Ir–Ir pairs at 4.77 Å and none at 5.97 Å", "energy_meV_per_magnetic_atom": -1.6}, {"order": "parallel spins", "energy_meV_per_magnetic_atom": 0}, {"order": "spins opposed in none of the Ir–Ir pairs at 4.77 Å and 2/3 at 5.97 Å", "energy_meV_per_magnetic_atom": 0.1}]}, "structure": {"cell": {"a": 5.969, "c": 4.771}, "sites": [["Tl", "2d", "1/3", "2/3", 0.2916], ["Ir", "1a", 0, 0, 0], ["F", "6i", 0.1577, 0.8423, 0.7758]], "relaxed_in": "r²SCAN", "starting_structure": "a calculated one, made by putting other elements into a structure from the Materials Project or the Crystallography Open Database and relaxing it with the learned potential PET-OMat"}, "ground_state": {"method": "r²SCAN", "program": "The DFT code, and the DFT code for spin–orbit coupling, in r²SCAN's locally collinear form", "energy_above_hull_meV_per_atom": 0}, "notes_on_the_results": {"notes": ["By their coarse meshes of k-points, the list's energies can be several meV off.", "Spins are opposed in all of the Ir–Ir pairs at 4.77 Å and in 2/3 at 5.97 Å. The spins form alternating (011) layers, 3.5 Å apart.", "This is the lowest state found from five collinear starts. The list's distances and energies, per Ir, are from rougher runs with fewer k-points, on the structure relaxed from parallel spins. With the full k-points, and relaxed only where that promised a gain, this state lies 1.7 meV per Ir below parallel spins. Relaxing this order promised next to no gain, so its structure is the one to which the parallel start relaxed. The list leaves out the state without moments, which lies at +283.", "Without a U, the gap in r²SCAN of a compound with moments on an open d shell can be several times too narrow.", "The two runs' gaps are 0.75 eV with the coupling and 0.56 eV without it. The gap with the coupling is given as it stands, so its difference from the ground state's own gap includes the change of PAW data.", "With spin–orbit coupling, Ir's spin density can point many ways within each atom, and r²SCAN has no unique form for that. The run with it takes the locally collinear form, which follows the spin's direction at each point. The gap and Ir's spin can depend strongly on that choice, and on the code. The projected form, which is the DFT code's default and takes only the spin along one axis, tends to give narrower gaps, and the multicollinear form wider ones. None is known to be the most accurate.", "The integral of the spin density's size, whatever its direction, is 1.07 μB per formula unit with the coupling and 1.07 without it."]}}